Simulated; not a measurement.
{"formula": "Zr4BiAsP2", "space_group": "P-6m2", "property": "optical response and colour of a metal", "method": {"name": "r²SCAN", "program": "dft", "known_error": "In our tests on 21 metals, its reflectance near 633 nm missed the measured one by 4 percentage points in the median, but by 19 to 28 in copper, TiN and AuAl₂, and in an earlier test by 38 in VN."}, "notes": ["The spectrum is that of independent particles, without local fields or spin–orbit coupling. The free electrons' damping isn't calculated, but taken as 0.1 eV. The transitions between bands are smeared by 0.1 eV, and their lifetimes, which would smooth peaks and dips, are left out.", "A reflectance is a flat surface's at normal incidence, and the colour is that of its mirror reflection in daylight. They and ε are means over polarisations. The film is free-standing and has that mean ε, and the sunlight is AM1.5G. The sphere is far smaller than the wavelength, and a value for a range is a mean over photon energy.", "The lowest plasmon is taken as the first energy at which ε₁ rises through zero with an ε₂ under 2, or under 5 if that zero is sharp. The strongest peak of energy loss can lie far higher. Over 8 eV ε₁ often grazes zero, so the plasmon can be many eV wide, and another zero could have counted. Its energy hasn't been tested against measurement."], "structure": {"cell": {"a": 3.805, "c": 13.21}, "sites": [["Zr", "2g", 0, 0, 0.3678], ["Zr", "2h", "1/3", "2/3", 0.1576], ["Bi", "1a", 0, 0, 0], ["As", "1d", "1/3", "2/3", 0.5], ["P", "2i", "2/3", "1/3", 0.2609]], "relaxed_in": "r²SCAN", "starting_structure": "a calculated one from the Open Quantum Materials Database"}, "values": {"unscreened_plasma_energy_of_free_electrons_eV": 2.39, "least_unscreened_plasma_energy_over_polarisations_eV": 1.76, "polarisation_of_plasmon_and_onset": "across c", "lowest_plasmon_eV": 18.32, "interband_onset_eV": null, "reflectance_percent": {"450 nm": 46, "550 nm": 51, "633 nm": 49, "650 nm": 49}, "permittivity_at_633_nm": {"ε1": 5.3, "ε2": 20}, "interband_ε2": {"0.5 eV": 60, "0.75 eV": 43, "1 eV": 34, "1.25 eV": 28, "1.5 eV": 23, "2 eV": 20, "3 eV": 15, "5 eV": 9.0}, "colour_CIELAB": {"L*": 76, "a*": -1, "b*": 4, "C*": 4}, "sunlight_absorbed_by_an_opaque_piece_percent": 46, "daylight_through_a_10_nm_film_percent": 24, "width_of_hyperbolic_range_eV": 0.0, "absorption_of_a_small_sphere_in_water_um2_per_um3": {"400 to 700 nm": 14, "700 to 1350 nm": 5.5}, "mean_interband_ε2_from_800_to_2500_nm": 36}, "ground_state": {"method": "r²SCAN", "program": "dft", "energy_above_hull_meV_per_atom": 5, "magnetic_order": "none"}, "notes_on_the_results": {"notes": ["The free electrons' plasma energy is 2.39 eV (2.6 across c and 1.8 along c). The plasmon is given for light polarised across c, where the crystal conducts best. That polarisation's ε₁ first rises through zero at 0.66 eV, but with an ε₂ of 49 that is too damped to count as a plasmon. The lowest zero that is sharp, or has little loss, is the plasmon at 18.32 eV.", "For light polarised across c, the ε₂ of the transitions between bands is already over 1 at 0.3 eV, the lowest energy that is looked at, so no onset is given. A clear window, in which it stays under 1 just above the plasmon, is looked for only where the plasmon lies under 5 eV.", "At 633 nm, by axis, ε is 5.4 + 16i across c and 5.1 + 28i along c. Depending on the polarisation, it reflects 46% across c and 56% along c, a contrast of 10 points.", "The absorption of a small sphere of it in water has no strong, clear peak between 0.5 and 5 eV, but rises to 54 μm² per μm³ by 5 eV. The sphere's plasmon needs ε₁ near −3.5 and a small ε₂.", "From 4.11 eV to 4.95 eV, ε₁ is negative for one polarisation and positive for another, and that is the widest of several such stretches. But to count as hyperbolic it has to be larger in size than ε₂ in both, and no such range is 0.05 eV wide. Within that stretch it comes nearest at 4.72 eV, where ε is −1.3 + 8.9i across c and 0.76 + 11i along c."]}, "run_times": {"this_property": ["r²SCAN single point with independent-particle optics (8 atoms, 576 k-points, 68 empty bands, k·p interpolation between the k-points): 28 min on 4 vCPUs (AMD EPYC)."]}}